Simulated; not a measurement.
{"formula": "Zr2CuSi4", "space_group": "Cmcm", "property": "Seebeck coefficient against doping and temperature", "of": {"carriers": "electrons"}, "method": {"name": "Boltzmann equation at a constant relaxation time, on r²SCAN's bands with spin–orbit coupling", "program": "The DFT code and BoltzTraP2 26.3.1", "known_error": "In our tests on six undoped semimetals at 300 K, it had the wrong sign in four, and missed the measured coefficients by 9 to 177 μV/K. In later tests with the DFT code on ScAs and WSi₂, whose bands overlap by over 1 eV, it had the right signs, and missed their small coefficients by up to 7 μV/K. Our only test on a doped crystal whose bands overlap by over 0.1 eV in r²SCAN was Cu₃SbSe₄, which is really a semiconductor, and there it missed measured coefficients by up to 340 μV/K."}, "notes": ["Each mass is that of one parabolic band with as many electrons and the same conductivity or Seebeck coefficient. Those are of the electrons alone, and count the undoped crystal's own among them.", "The values without an axis are for grains of all orientations side by side.", "While one sign of carrier conducts, the coefficient depends on how the relaxation time changes with energy, and not on its length. The second set of values has scattering in proportion to the density of states, which in doped crystals missed measurements by more, nearly always falling short, and sometimes had the wrong sign. Among undoped semimetals it had the measured sign in CoSi, NbP, NbAs, TaAs and ScAs, but on r²SCAN's bands not in Fe₂VAl.", "Doping only moves the Fermi level in the static crystal's bands, which is crude at 10²¹ per cm³. Phonon drag and polarons are left out, and whether the crystal can be so doped or so heated isn't calculated."], "caution": "Some of these results are doubtful; see the notes after them.", "structure": {"cell": {"a": 3.692, "b": 32.987, "c": 3.678}, "sites": [["Zr", "4c", 0, 0.047, 0.25], ["Zr", "4c", 0, 0.3232, 0.25], ["Cu", "4c", 0, 0.75, 0.25], ["Si", "4c", 0, 0.2043, 0.25], ["Si", "4c", 0, 0.4765, 0.25], ["Si", "4c", 0, 0.6125, 0.25], ["Si", "4c", 0, 0.8872, 0.25]], "relaxed_in": "r²SCAN", "starting_structure": "a calculated one from the Materials Project"}, "values": {"seebeck_coefficient_microvolt_per_K": null}, "ground_state": {"method": "r²SCAN", "program": "dft", "energy_above_hull_meV_per_atom": 6, "magnetic_order": "none"}, "notes_on_the_results": {"notes": ["The interpolation misses further points by about 15 meV and puts a band edge 46 meV beyond every calculated level, which is more than our check allows. So the figures are only a guide, and aren't counted as this crystal's values.", "The undoped crystal's own electrons and holes change the coefficient by 10 μV/K or more up to 10²⁰ per cm³ at 300 K, up to 10²⁰ at 600 K and up to 10²¹ at 900 K, and the second set's often at heavier doping and lower temperature too. Those values, of which some even have their sign reversed, hang on the overlap, and on giving electrons and holes the same relaxation time.", "The bands have an overlap of 2.71 eV, against an overlap of 2.66 eV without spin–orbit coupling. A narrow gap or an overlap can change much with the method, and these results with it.", "Within 0.3 eV of their bottom, the conduction bands have minima at the zone-boundary point k = (0.5, 0.5, 0.5) (one valley). Here k is in the reciprocal axes of the conventional cell. Valleys with a barrier of under 15 meV between them count as one.", "BoltzTraP2 interpolated the bands from 763 k-points that symmetry leaves distinct, and misses further points in and around the overlap by about 15 meV.", "If the real crystal has a gap, even HSE06 may leave it too narrow or closed, since the structure was relaxed without one, which can move the bonds that set it.", "The undoped values hang on the overlap, and the coefficient above all on the assumption that electrons and holes have the same relaxation time. At 300, 600 and 900 K the two sets disagree even in its sign, so the bands alone don't settle it.", "No doping that was calculated gives the coefficient the carriers' own sign, so they have no power factor."]}, "run_times": {"this_property": ["r²SCAN+SOC single point with band energies, 4 runs (14 atoms, 252 k-points): from 34 s (bands at 45 k-points) to 95 s (bands at 255 k-points) on 16 vCPUs (AMD EPYC), summing to 5.0 min.", "BoltzTraP2, band interpolation and Boltzmann transport (14 atoms, 24 bands, 763 irreducible k-points): 29 s on 4 vCPUs (Intel Xeon).", "BoltzTraP2, band interpolation and search for valleys (14 atoms, 24 bands, 763 irreducible k-points): 20 s on 4 vCPUs (Intel Xeon).", "Together these used 84 vCPU-minutes."]}}